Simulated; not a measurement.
{"formula": "BiTeO4", "space_group": "C2/c", "property": "Bader charges", "method": {"name": "r²SCAN, with Bader's analysis of the density", "program": "our DFT code", "known_error": "In our tests on over 100 crystals, our DFT code's and VASP's mean charges of an element differed by 0.01 e in the median, and by about 0.3 e at most, in perchlorates, where our DFT code's match a calculation with all the electrons."}, "notes": ["A Bader charge is not an oxidation state: in a salt it's usually smaller, and in an alloy it also counts how the atoms share the space.", "Our own script averages the atoms' charges, and gives any maximum of the density on a bond between two like atoms of a non-metal or metalloid to those atoms.", "Electrons between the atoms, as in an electride, count as an atom's unless the density has a maximum there.", "The values leave out spin–orbit coupling."], "structure": {"cell": {"a": 12.359, "b": 5.041, "c": 5.734, "beta": 102.97}, "sites": [["Bi", "4e", 0, 0.2216, 0.25], ["Te", "4c", 0.25, 0.25, 0], ["O", "8f", 0.0953, 0.0844, 0.9631], ["O", "8f", 0.1918, 0.51, 0.214]], "relaxed_in": "r²SCAN", "starting_structure": "a calculated one from the Alexandria database"}, "values": {"mean_charges_e": {"Bi": 1.96, "Te": 2.9, "O": -1.21}, "mean_basin_volumes_Å3": {"Bi": 20.2, "Te": 11.1, "O": 13.9}}, "ground_state": {"method": "r²SCAN", "program": "our DFT code", "energy_above_hull_meV_per_atom": 135, "magnetic_order": "none"}, "notes_on_the_results": {"notes": ["The remaining notes are on the crystal's structure and ground state.", "The crystal lies 135 meV per atom above another structure of this formula, one from the Materials Project in space group Cc."]}, "run_times": {"this_property": ["Our DFT code, r²SCAN single point with Bader charges (12 atoms, 540 k-points): 15 s on 16 vCPUs (AMD EPYC)."]}}